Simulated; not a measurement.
{"film": "amorphous In–Zn oxide (In:Zn = 1:5)", "defect": "one H in an oxygen vacancy", "method": "Plane-wave PAW DFT in VASP 6.6.1, with the potentials In_d, Ga_d_GW, Zn, O and H, at 450 eV, in a periodic amorphous cell of about 72 metal atoms, made self-consistent at the one k-point (¼, ¼, ¼). Each run begins with a rough one in PBEsol, which in a charged cell gives a BRMIX warning, as it starts from neutral atoms. Every run is a single point at a structure that r²SCAN relaxed in our DFT code, in a cell that a learned potential had quenched. A defect's structure is a minimum from a search about one site. It needn't be the lowest there, nor its charge the stable one. The cell has one defect for about 100 O, and a uniform background cancels any charge. Its O are matched to the perfect film's by the least movement, which also names any vacant site, and a distance from the defect is from the nearest of that site and its H. r²SCAN and LAK are meta-GGAs, and HSE06 is a screened hybrid. A shift is a core electron's binding energy, as XPS sees it, less its element's mean in the perfect cell. An initial-state shift has no hole, and is that of the depth of r²SCAN's 1s level, for the metals too. A shift with the hole comes from the cost in total energy of taking an electron from one atom's O 1s, In 3d, Ga 2p or Zn 2p shell and out of the cell, while the valence electrons relax, without spin, and the atoms and the other core electrons are held. That cost less the 1s level's depth is set against its mean over eight O, or two atoms of that metal, drawn at random from the perfect cell, and the difference is added to the initial-state shift. A defect's cell is aligned with the perfect one on the levels of the half of the atoms that lie furthest from the defect. The atoms described are any hydroxyl's O, the nearest metal to any H on metal and, where electrons are trapped, the nearby metal or pair of metals whose spheres gain most s electrons in r²SCAN. Beside an H, those must also match the metals that hold the electrons in our DFT code. If that leaves no O or no metal, the most changed one is added, which is that within 4 Å whose 1s level the defect moves most, up or down. In, Ga and Zn count as bonded to O within 2.65, 2.35 and 2.5 Å, and to H within 2.45, 2.2 and 2.25, and H to O within 1.3.", "film's_making": "The film is modelled by 6 cubic, periodic and stoichiometric cells of 150 atoms, with no surface and no hydrogen of their own. A learned potential cooled each from a melt, at 30 K/ps from 1,900 to 700 K, at no pressure. Most compositions were cooled more slowly, but those like this one then tend to crystallise. 2 more of this film's cells were dropped for beginning to crystallise. r²SCAN relaxed the cells to zero pressure, though a cube keeps a shear stress of about 1 GPa, and aged them: it put a vacancy (neutral, and +2) or a proton at each O, or a hydride beside each metal atom, relaxed, undid that and relaxed again, and kept any form that was over 0.04 eV lower with no O–O or metal–metal bond. A wider search can still find lower ones. A sputtered or ALD film isn't made so, and its structure may differ.", "known_errors": "An initial-state shift can have the wrong sign beside a defect: in our first 450 or so defects, r²SCAN's hole added 0.4 to 1.0 eV at a hydroxyl, and took 0.3 to 1.0 eV from a metal with trapped electrons, 0.2 ± 0.1 from a hydride's metal and 0.1 ± 0.2 from an O beside a vacancy. Beside a charged defect that was alone, with no free carriers, the shifts would be roughly 0.2 eV higher for each positive charge and lower for each negative one, which can be 100% of them, and that isn't added. The few drawn atoms leave the zero of the shifts with a hole unsure by about 0.04 eV, or 8% of a shift of 0.5 eV. In five defects' cells, a cutoff of 600 eV or four k-points moved r²SCAN's shifts by at most 0.01 eV, or 2% of their mean size. Between gases, such shifts were within about 5% of those of PySCF with all electrons, though each metal had only two or three gases. No larger cell was tried, and no second code has repeated a film.", "lab_check": "Against hydroxyls' measured O 1s shifts in eight crystalline hydroxides and oxyhydroxides, r²SCAN's were 14% (0.16 eV) off on average, mostly too small, which passes our bar of 25%. LAK's and HSE06's were 12% off. In amorphous InGaZnO₄, ZnGa₂O₄ and ZnAl₂O₄, seven separations of O 1s from a metal's line, less the same in that metal's own oxide, were 92% (0.23 eV) off in r²SCAN, which misses that bar, though the sources themselves scatter by 0.1 to 0.3 eV. The shifts of metal–metal bonds in GaSe and InSe had the right sign and were 33% too small, but are too few for a test. No shift at a vacancy or a hydride was checked.", "series": "XPS shifts: single H atoms in oxygen vacancies in amorphous In–Zn oxide (In:Zn = 1:5)", "cell": {"name": "cell 2, site 143", "atoms_with_no_defect": "In12 Zn60 O78", "side_Å": 12.24, "film's_density_g/cm³": 5.92}, "charge": "+1", "hydrogen_is": "H on metal", "metals_about_the_vacant_site_in_the_perfect_film": "InZn3", "atoms_within_4_Å_of_the_defect_or_described_below,_by_their_numbers_in_this_cell,_xyz_in_Å": "the vacant site: 0.39 0.24 -0.30; H 149: 0.00 0.00 0.00; Zn 14: -0.23 -1.48 -0.83; Zn 29: 0.81 0.24 1.63; In 6: -1.53 1.44 0.47; O 78: -0.85 2.18 -1.45; Zn 68: 2.41 1.07 -1.99; O 123: -0.21 1.95 1.99; O 116: 1.53 -2.32 -0.67; O 106: -0.21 -0.98 2.64; O 107: 2.67 0.42 1.57; O 147: -0.83 -1.16 -2.60; O 120: -2.76 -0.13 1.13; Zn 37: -1.43 0.74 -2.73; O 146: -1.74 -2.58 -0.10; Zn 44: -0.80 -2.62 1.63; Zn 50: 3.20 -1.42 -1.00; Zn 23: 0.63 3.46 -1.66; O 93: 1.61 0.45 -3.59; O 82: 2.56 2.85 -1.47; O 148: 3.98 0.39 -1.00; O 133: -3.27 0.14 -1.96; In 5: -3.52 -1.44 -0.55; Zn 35: -2.17 -0.81 3.12; Zn 16: 0.67 -1.23 -3.91", "atoms": [{"line": "O 1s of atom 148", "is": "the most changed O within 4 Å", "neighbours_(and_how_many_O_each_metal_has)": "Zn at 1.97 Å (3 O), Zn at 1.97 Å (4 O), Zn at 1.98 Å (4 O), In at 2.13 Å (5 O)", "from_the_defect_Å": 3.66, "in_the_perfect_film": "Zn at 1.96 Å (4 O), Zn at 1.98 Å (5 O), In at 2.13 Å (5 O), Zn at 2.23 Å (4 O)", "moved_from_there_Å": 0.05, "initial-state_shift_in_r²SCAN_eV": 0.65, "of_which_the_change_from_the_perfect_film_eV": 0.41, "shift_with_the_hole_eV": {"r²SCAN": 0.62, "LAK": 0.63, "HSE06": 0.68}}, {"line": "Zn 2p of atom 14", "is": "the nearest metal to an H on metal", "neighbours": "O at 1.89, 1.96 and 2.00 Å; H at 1.71 Å; nearest metal Zn at 2.77 Å", "from_the_defect_Å": 1.71, "in_the_perfect_film": "O at 1.91, 1.96, 1.97 and 2.01 Å; nearest metal Zn at 2.76 Å", "moved_from_there_Å": 0.12, "initial-state_shift_in_r²SCAN_eV": 0.73, "of_which_the_change_from_the_perfect_film_eV": 0.69, "shift_with_the_hole_eV": {"r²SCAN": 0.34, "LAK": 0.28, "HSE06": 0.37}}], "other_atoms_within_4_Å": {"columns": "the atom (and its neighbours), its distance from the defect in Å, its initial-state shift in r²SCAN, and the change in that from the perfect film, in eV", "rows": ["Zn 29 (3 O and 1 H, was 4 O) 1.84 0.45 0.72", "In 6 (4 O and 1 H, was 5 O) 2.15 0.40 0.27", "O 78 (InZn3) 2.57 0.38 0.30", "Zn 68 (3 O, was 4 O) 2.76 1.28 0.73", "O 123 (InZn3) 2.79 0.14 0.25", "O 116 (Zn4) 2.82 0.55 0.17", "O 106 (Zn4) 2.83 -0.37 0.03", "O 107 (InZn2, was InZn3) 2.95 0.04 0.14", "O 147 (Zn4) 2.95 -0.13 0.13", "O 120 (In3Zn) 2.98 0.07 0.08", "Zn 37 (4 O) 3.07 0.15 0.00", "O 146 (InZn3) 3.11 0.53 0.02", "Zn 44 (4 O) 3.19 0.29 0.00", "Zn 50 (4 O) 3.34 0.72 0.13", "Zn 23 (4 O) 3.50 -0.15 0.13", "O 93 (Zn4) 3.52 0.76 0.38", "O 82 (Zn4) 3.59 0.20 0.18", "O 133 (InZn3) 3.82 0.41 0.05", "In 5 (5 O) 3.84 0.60 0.02", "Zn 35 (5 O) 3.89 -0.41 0.00", "Zn 16 (4 O) 3.90 -0.10 -0.01"]}, "initial-state_shifts_in_r²SCAN_of_the_cell's_77_O": {"mean_change_from_the_perfect_film_of_the_12_within_4_Å_eV": 0.18, "greatest_eV": {"here": 0.81, "at_the_same_sites_in_the_perfect_film": 0.79}, "number_over_+0.8_eV": {"here": 1, "at_the_same_sites_in_the_perfect_film": 0}}, "rough_addition_to_the_shifts_beside_the_defect_if_it_were_alone,_with_no_background_or_free_carriers,_as_a_point_charge_in_the_film's_calculated_static_permittivity_eV": 0.23, "mean_seconds_for_one_hole_on_16_vCPUs,_with_the_last_two_starting_from_r²SCAN's_orbitals": {"the start in PBEsol": 174, "r²SCAN": 290, "LAK": 398, "HSE06": 1996}, "run_times": ["r²SCAN ground state, with core levels and field gradients, in VASP, 2 runs (150 atoms): 463 to 537 s each on 16 vCPUs (AMD EPYC, Intel Xeon).", "single points with a core hole in r²SCAN, then LAK, then HSE06, in VASP, 2 runs (150 atoms): 2,332 to 3,384 s each on 16 vCPUs (AMD EPYC).", "LAK ground state, with core levels and field gradients, in VASP (150 atoms): 393 s on 16 vCPUs (AMD EPYC).", "HSE06 ground state, with core levels and field gradients, in VASP (150 atoms): 1,868 s on 16 vCPUs (AMD EPYC)."]}